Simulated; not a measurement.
{"formula": "Ca2Mg2CuP3", "space_group": "P6_3/mmc", "property": "electronic permittivity and Born charges", "method": {"name": "HSE06 perturbation theory, with the ions held, on the structure from r²SCAN", "program": "dft", "known_error": "In our tests of HSE06 on 19 crystals without moments, the electronic permittivity was typically 2% from the measured one, and at worst 35% too low."}, "notes": ["The indices and the reflectance, at normal incidence, hold well below the gap and above the vibrations, and the polarisability is by Clausius and Mossotti's relation. A single permittivity is a mean over directions, and the single index and the reflectance follow from the mean electronic permittivity. The principal indices are listed lowest first, and the birefringence is their spread.", "Tensors have x along a and y in the plane of a and b, and a Born tensor is that of the atom at its site's listed position, with a row for each direction of the field. An element's sites are numbered in the structure's order.", "The structure's stability wasn't tested in HSE06."], "caution": "Some of these results are doubtful; see the notes after them.", "values": {"electronic_permittivity": 7.97, "refractive_index": 2.82, "principal_refractive_indices": [2.776, 2.846, 2.846], "birefringence": 0.069, "reflectance_below_the_gap": 0.227, "electronic_polarisability_Å3_per_formula_unit": 27.0, "electronic_permittivity_tensor": [[8.1, 0, 0], [0, 8.1, 0], [0, 0, 7.71]], "born_charges_e": [{"site": "Ca", "mean": 2.44, "tensor": [[2.3, 0, 0], [0, 2.3, 0], [0, 0, 2.71]]}, {"site": "Mg", "mean": 1.71, "tensor": [[1.71, 0, 0], [0, 1.71, 0], [0, 0, 1.72]]}, {"site": "Cu", "mean": 0.37, "tensor": [[0.54, 0, 0], [0, 0.54, 0], [0, 0, 0.04]]}, {"site": "P1", "mean": -2.79, "tensor": [[-2.89, 0, 0], [0, -2.89, 0], [0, 0, -2.6]]}, {"site": "P2", "mean": -2.94, "tensor": [[-2.83, 0, 0], [0, -2.83, 0], [0, 0, -3.15]]}]}, "structure": {"cell": {"a": 4.142, "c": 21.77}, "sites": [["Ca", "4e", 0, 0, 0.1615], ["Mg", "4f", "1/3", "2/3", 0.543], ["Cu", "2c", "1/3", "2/3", 0.25], ["P", "2d", "1/3", "2/3", 0.75], ["P", "4f", "1/3", "2/3", 0.0796]], "relaxed_in": "r²SCAN", "starting_structure": "a calculated one, made by putting other elements into a structure from the Materials Project or the Crystallography Open Database and relaxing it with the learned potential PET-OMat"}, "ground_state": {"method": "r²SCAN", "program": "dft", "energy_above_hull_meV_per_atom": 15, "magnetic_order": "none"}, "notes_on_the_results": {"notes": ["The DFT code puts the error of ε∞ from its k-points at 0.33, or 4.1% of its mean, which is within the 5% that we allow.", "Where the gap without exact exchange is narrow or closed, as it is here, HSE06's electronic permittivity can be far off.", "The remaining notes are on the crystal's structure and ground state.", "At its size, the gap in r²SCAN is typically 20 to 40% too narrow, by our tests, and can be under half the real one."]}, "run_times": {"this_property": ["HSE06 single point (16 atoms, 25 k-points): 15 s on 16 vCPUs (AMD EPYC).", "HSE06 DFPT permittivity and Born charges with their ground state (16 atoms, 25 k-points, 200-point k-mesh for the field's response in a reduced basis, 9-point k-mesh for the exact exchange in that response): 20 min on 32 vCPUs (Intel Xeon).", "Together these used 10 vCPU-hours."]}}